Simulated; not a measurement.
{"formula": "NbCuGe2", "space_group": "P4/nmm", "property": "orbital make-up of the electronic states", "method": {"name": "r²SCAN, with Löwdin's projections of the states", "program": "our DFT code", "known_error": "In our tests on 61 crystals, our DFT code and VASP agreed within 0.05 eV on a centre and 1 point on a share nine times in ten, but another choice of orbitals often changes a share by 10 to 60% of itself, and typically moves a centre by 0.1 eV, or by 0.3 for an early metal's d and 0.7 for a metal's p."}, "notes": ["Our DFT code projects the states on free atoms' orbitals, made orthogonal by Löwdin's method, and our own script averages over energy, so counts and shares are approximate.", "A shell's centre is the mean energy of the middle 80% of its filled states, over all its element's atoms, and its marks are the means around their 10% and 90% points. Its count includes its share of the bonds, so a formally empty shell has one too.", "Energies are from the Fermi level, and states are counted down to −12 eV, or −17 for Nb 4d, Ge 4s and Ge 4p. A shell may have gaps between its marks, so its centre is a mean and needn't be a level. Weight in a distant band can pull a mark far out, and the centre too.", "Densities of states are of both spins, and are converged to about 5%, except beside narrow peaks and in dips. Those at the Fermi level are averaged over about 0.1 eV, so beside a steep edge they take in its tail.", "The rest of the states lies in shells that aren't named, such as most elements' outer s, or in no orbital, as between the atoms. Most metals' empty p shells aren't projected on, so their neighbours' counts and shares take in part of that weight."], "structure": {"origin_choice": 2, "cell": {"a": 3.676, "c": 8.969}, "sites": [["Nb", "2c", 0.25, 0.25, 0.2722], ["Cu", "2a", 0.75, 0.25, 0], ["Ge", "2b", 0.75, 0.25, 0.5], ["Ge", "2c", 0.25, 0.25, 0.8176]], "relaxed_in": "r²SCAN", "starting_structure": "a calculated one, made by putting other elements into a structure from the Materials Project or the Crystallography Open Database and relaxing it with the learned potential PET-OMat"}, "values": {"filled_shells": {"Nb 4d": {"electrons_per_atom": 4.5, "centre_eV": -2.87, "lower_mark_eV": -7.4, "upper_mark_eV": -0.8}, "Cu 3d": {"electrons_per_atom": 9.7, "centre_eV": -3.85, "lower_mark_eV": -5.1, "upper_mark_eV": -2.5}, "Ge 4s": {"electrons_per_atom": 1.3, "centre_eV": -9.59, "lower_mark_eV": -12.1, "upper_mark_eV": -4.6}, "Ge 4p": {"electrons_per_atom": 2.8, "centre_eV": -4.15, "lower_mark_eV": -8.4, "upper_mark_eV": -1.6}}, "states_at_the_fermi_level_per_eV_per_atom": 0.26, "mean_states_per_eV_per_atom_in_ranges_from_the_fermi_level": {"−1.5 to 0 eV": 0.33, "−0.3 to 0 eV": 0.24, "0 to 0.3 eV": 0.24, "0 to 1.5 eV": 0.38}, "shares_at_the_fermi_level_percent": {"Nb 4d": 70, "Ge 4p": 17, "Ge 4s": 5, "Cu 3d": 4, "the rest": 4}, "states_at_the_fermi_level_per_eV_per_atom_of_its_element": {"Nb 4d": 0.72, "Cu 3d": 0.045, "Ge 4s": 0.024, "Ge 4p": 0.09}}, "ground_state": {"method": "r²SCAN", "program": "our DFT code", "energy_above_hull_meV_per_atom": 0, "magnetic_order": "none"}, "notes_on_the_results": {"notes": ["Within 1.5 eV of the Fermi level the density of states, per eV and atom and averaged over about 0.1 eV, is highest (0.65) at −1.25 eV. Within 1.5 eV of the Fermi level it is lowest (0.17) at −0.55 eV."]}, "run_times": {"this_property": ["Our DFT code, r²SCAN single point with density of states (8 atoms, 400 k-points, 2,592-point k-mesh for the density of states): 13 s on 16 vCPUs (AMD EPYC)."]}}